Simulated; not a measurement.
{"formula": "LiBiUS4", "space_group": "Imma", "property": "effective masses", "method": {"name": "r²SCAN+rVV10 without spin–orbit coupling or phonons, as the bare bands' conductivity masses, averaged over each edge's carriers at 300 K", "program": "The DFT code and BoltzTraP2 26.3.1"}, "notes": ["A carrier's mass is the harmonic mean over directions.", "The distance to the next band is the least at one k-point, among the states within 0.1 eV of the edge.", "The masses are averaged over magnetic domains.", "The moments are held in their order, which a real crystal may have lost at 300 K. Another order, even of nearly the same energy, can halve or double a heavy mass.", "Values are capped at 50 mₑ. A heavier mass is only rough, and the interpolation's noise can make it far too light.", "In reality an actinide's 5f bands are much changed by spin–orbit coupling and by correlation, which are left out, so the figures for any edge that is made of them are only a rough guide.", "The remaining notes are on the crystal's structure and ground state.", "A partly filled 5f shell has several states in r²SCAN, and a calculation can end in one that is up to 0.1 eV per atom above the lowest, with another gap and another ranking of the magnetic orders.", "The ground state's moments on uranium are the spins alone, without the orbital moments that spin–orbit coupling brings. The real moments on uranium, and their order, may be quite different, or they may vanish.", "r²SCAN puts the filled 5f levels of uranium too high and the empty ones too low, so the real gap may be much wider than r²SCAN's.", "With spin–orbit coupling a gap in r²SCAN+rVV10 is usually too narrow, so it needn't be nearer the real one than the gap without.", "r²SCAN+rVV10 can choose the wrong magnetic order, or give one to a crystal that really has none."], "caution": "Some of these results are doubtful; see the notes after them.", "values": {"electron_mass_mₑ": 5.7, "electron_masses_by_direction_mₑ": {"along c": 4.7, "along a": 5.0, "along b": 9.0}, "electron_density_of_states_mass_mₑ": 4.9, "effective_density_of_conduction_states_at_300_K_per_cm3": 2.7e+20, "distance_to_the_next_conduction_band_of_its_spin_eV": 0.0, "hole_mass_mₑ": 2.4, "hole_masses_by_direction_mₑ": {"along a": 0.81, "along c": "over 50", "along b": "over 50"}, "hole_density_of_states_mass_mₑ": 6.2, "effective_density_of_valence_states_at_300_K_per_cm3": 3.9e+20, "distance_to_the_next_valence_band_of_its_spin_eV": 0.05}, "structure": {"cell": {"a": 8.119, "b": 7.902, "c": 11.264}, "sites": [["Li", "4e", 0, 0.25, 0.6226], ["Bi", "4a", 0, 0, 0], ["U", "4c", 0.25, 0.25, 0.25], ["S", "8h", 0, 0.0179, 0.249], ["S", "8i", 0.2457, 0.25, 0.0117]], "relaxed_in": "r²SCAN+rVV10", "starting_structure": "a calculated one from the Alexandria database"}, "ground_state": {"method": "r²SCAN+rVV10", "program": "dft", "energy_above_hull_meV_per_atom": 27, "magnetic_order": "antiferromagnetic"}, "notes_on_the_results": {"notes": ["Holes: 0.81 mₑ along a, over 590 along c and over 590 along b, with a harmonic mean of 2.43. Their density-of-states mass, with all bands and valleys, is 6.24 mₑ. At the edge's own wavevector, the next band of its spin lies 0.25 eV lower. Among the states within 0.1 eV of the edge, that vertical distance falls to about 0.05 eV.", "HSE06 puts a band edge in another valley, so the masses may differ from these.", "The gap of these bands, 0.73 eV, is well under HSE06's, 2.43, so their edges may be other states than the real ones, or have other shapes.", "The magnetic cell is twice as large as the crystal's primitive cell. That folds the bands, so the next band can be the same one, brought from another wavevector."], "on_the_method": {"known_error": "We have no test on magnets or on bands as narrow as its electrons', whose masses depend strongly on the functional, and whose real carriers often hop as small polarons."}}, "run_times": {"this_property": ["r²SCAN+rVV10 single point with band energies, 5 runs (28 atoms, 64 k-points, spin-polarised): from 69 s (bands at 24 k-points) to 6.0 min (bands at 320 k-points) on 16 vCPUs (Intel Xeon), summing to 21 min.", "BoltzTraP2, band interpolation and Boltzmann transport (28 atoms, 20 bands, 424 irreducible k-points): 6 s on 4 vCPUs (Intel Xeon).", "Together these used 5.7 vCPU-hours."]}}